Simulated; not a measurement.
{"formula": "Y2GeO4(CO3)", "space_group": "P-1", "property": "electronic permittivity and Born charges", "method": {"name": "HSE06 perturbation theory, with the ions held, on the structure from r²SCAN", "program": "dft", "known_error": "In our tests of HSE06 on 19 crystals without moments, the electronic permittivity was typically 2% from the measured one, and at worst 35% too low."}, "notes": ["The indices and the reflectance, at normal incidence, hold well below the gap and above the vibrations, and the polarisability is by Clausius and Mossotti's relation. A single permittivity is a mean over directions, and the single index and the reflectance follow from the mean electronic permittivity. The principal indices are listed lowest first, and the birefringence is their spread.", "Tensors have x along a and y in the plane of a and b, and a Born tensor is that of the atom at its site's listed position, with a row for each direction of the field. An element's sites are numbered in the structure's order.", "The structure's stability wasn't tested in HSE06.", "The remaining notes are on the crystal's structure and ground state.", "The gap in r²SCAN is typically 20 to 30% too narrow, by our tests."], "structure": {"cell": {"a": 6.566, "b": 6.703, "c": 6.729, "alpha": 96.78, "beta": 116, "gamma": 92.9}, "sites": [["Y", "2i", 0.2474, 0.3273, 0.3186], ["Y", "2i", 0.2508, 0.0862, 0.8001], ["Ge", "2i", 0.2368, 0.8376, 0.2547], ["C", "2i", 0.3041, 0.5878, 0.7693], ["O", "2i", 0.039, 0.2477, 0.9514], ["O", "2i", 0.1578, 0.712, 0.7543], ["O", "2i", 0.163, 0.0242, 0.4166], ["O", "2i", 0.234, 0.402, 0.669], ["O", "2i", 0.3744, 0.6569, 0.4118], ["O", "2i", 0.3974, 0.9769, 0.1586], ["O", "2i", 0.4821, 0.354, 0.1228]], "relaxed_in": "r²SCAN", "starting_structure": "a guess, made by putting other elements into another crystal's structure, and relaxing or resizing it with learned potentials"}, "values": {"electronic_permittivity": 3.28, "refractive_index": 1.81, "principal_refractive_indices": [1.763, 1.829, 1.841], "birefringence": 0.078, "reflectance_below_the_gap": 0.083, "electronic_polarisability_Å3_per_formula_unit": 13.5, "electronic_permittivity_tensor": [[3.34, -0.03, 0.1], [-0.03, 3.32, 0.07], [0.1, 0.07, 3.18]], "born_charges_e": [{"site": "Y1", "mean": 3.89, "tensor": [[3.79, 0.26, 0.15], [0.13, 3.84, 0.38], [0.18, 0.19, 4.03]]}, {"site": "Y2", "mean": 3.88, "tensor": [[4.03, -0.13, -0.11], [0.03, 3.75, -0.15], [-0.11, 0.05, 3.87]]}, {"site": "Ge", "mean": 3.29, "tensor": [[3.42, 0, 0.09], [-0.19, 3.29, -0.19], [0.11, -0.15, 3.16]]}, {"site": "C", "mean": 2.53, "tensor": [[3.0, -0.69, 0.92], [-0.38, 3.16, 1.03], [0.86, 0.86, 1.44]]}, {"site": "O1", "mean": -2.08, "tensor": [[-2.21, 0.16, -0.32], [0.08, -1.42, -0.32], [-0.39, -0.25, -2.61]]}, {"site": "O2", "mean": -1.72, "tensor": [[-2.27, 0.86, -0.21], [0.71, -2.02, -0.1], [-0.18, -0.15, -0.86]]}, {"site": "O3", "mean": -2.13, "tensor": [[-2.02, -0.01, 0.18], [0.03, -2.1, -0.21], [0.27, -0.3, -2.26]]}, {"site": "O4", "mean": -1.84, "tensor": [[-1.1, -0.03, 0.06], [-0.04, -2.81, -0.69], [0.13, -0.56, -1.62]]}, {"site": "O5", "mean": -2.04, "tensor": [[-1.65, 0.14, -0.48], [0.13, -2.66, 0.31], [-0.5, 0.33, -1.81]]}, {"site": "O6", "mean": -2.06, "tensor": [[-2.62, -0.2, 0.29], [-0.08, -1.75, 0.34], [0.23, 0.34, -1.83]]}, {"site": "O7", "mean": -1.72, "tensor": [[-2.38, -0.37, -0.57], [-0.41, -1.28, -0.41], [-0.6, -0.37, -1.5]]}]}, "ground_state": {"method": "r²SCAN", "program": "dft", "energy_above_hull_meV_per_atom": 0, "magnetic_order": "none"}, "run_times": {"this_property": ["HSE06 single point (22 atoms, 12 k-points): 11 s on 16 vCPUs (AMD EPYC).", "HSE06 DFPT permittivity and Born charges with their ground state (22 atoms, 12 k-points, further k-points of its own for the field's response): 3.1 min on 16 vCPUs (Intel Xeon).", "Together these used 53 vCPU-minutes."]}}